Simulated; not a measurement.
{"formula": "LaZnFe2O6", "space_group": "Pm", "property": "Bader charges", "method": {"name": "r²SCAN+U (U = 2.5 eV on Fe), with Bader's analysis of the density", "program": "our DFT code", "known_error": "In our tests on over 100 crystals, our DFT code's and VASP's mean charges of an element differed by 0.01 e in the median, and by about 0.3 e at most, in perchlorates, where our DFT code's match a calculation with all the electrons."}, "notes": ["Sites are numbered by element in the order of the structure's list, and are given only where an element's atoms differ by 0.05 e or more.", "A Bader charge is not an oxidation state: in a salt it's usually smaller, and in an alloy it also counts how the atoms share the space.", "Our own script averages the atoms' charges, and gives any maximum of the density on a bond between two like atoms of a non-metal or metalloid to those atoms.", "The remaining notes are on the crystal's structure and ground state.", "In our tests on oxides, the gap in r²SCAN with a U missed measured ones by 0.5 eV on average, and was about as often too wide as too narrow.", "r²SCAN+U can choose the wrong magnetic order, or give one to a crystal that really has none."], "caution": "The crystal's structure or ground state is in some doubt; see the notes after the results.", "structure": {"cell": {"a": 5.275, "b": 7.667, "c": 5.566, "beta": 93.4}, "sites": [["La", "1a", 0, 0, 0], ["La", "1b", 0.4925, 0.5, 0.4787], ["Zn", "1a", 0.4994, 0, 0.406], ["Zn", "1b", 0.9833, 0.5, 0.9103], ["Fe", "2c", 0.4912, 0.2558, 0.9989], ["Fe", "2c", 0.9888, 0.2455, 0.5013], ["O", "1a", 0.561, 0, 0.03], ["O", "1a", 0.8569, 0, 0.518], ["O", "1b", 0.0531, 0.5, 0.5311], ["O", "1b", 0.3457, 0.5, 0.0271], ["O", "2c", 0.24, 0.207, 0.7706], ["O", "2c", 0.2679, 0.1949, 0.2913], ["O", "2c", 0.7433, 0.3077, 0.7717], ["O", "2c", 0.7512, 0.2998, 0.2339]], "relaxed_in": "r²SCAN+U (U = 2.5 eV on Fe)", "starting_structure": "a calculated one from the Alexandria database"}, "values": {"mean_charges_e": {"La": 2.17, "Zn": 1.34, "Fe": 1.93, "O": -1.23}, "charges_of_unlike_sites_e": {"O1": -1.24, "O2": -1.27, "O3": -1.26, "O4": -1.22, "O5": -1.17, "O6": -1.27, "O7": -1.25, "O8": -1.19}, "mean_basin_volumes_Å3": {"La": 17.0, "Zn": 10.3, "Fe": 7.1, "O": 11.8}}, "ground_state": {"method": "r²SCAN+U", "program": "our DFT code", "energy_above_hull_meV_per_atom": 122, "magnetic_order": "antiferromagnetic"}, "notes_on_the_results": {"notes": ["The remaining notes are on the crystal's structure and ground state.", "The crystal's relaxation began in space group Pmn2_1 with 20 atoms in the primitive cell, and didn't keep that symmetry.", "Against the structure on which the magnetic orders were first compared, the lowest one's relaxation strains the crystal by up to 3.1% and shifts atoms by up to 0.52 Å."]}, "run_times": {"this_property": ["Our DFT code, r²SCAN+U single point with Bader charges (40 atoms, 90 k-points, spin-polarised): 1.7 min on 16 vCPUs (Intel Xeon)."]}}